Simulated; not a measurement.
{"formula": "Y6MoO12", "space_group": "R-3", "property": "a calculation that gave no result", "of": {"calculation": "a search for hops in a learned potential", "settings": {"ion": "O", "by": "interstitial"}}, "method": {"name": "a search for hops in a learned potential, for the crystal as relaxed in r²SCAN", "program": "UPET 0.3.1, and the DFT code"}, "notes": ["The remaining notes are on the crystal's structure and ground state.", "The gap in r²SCAN is typically 20 to 30% too narrow, by our tests."], "structure": {"cell": {"a": 9.75, "c": 9.326}, "sites": [["Y", "18f", 0.0424, 0.2551, 0.6439], ["Mo", "3a", 0, 0, 0], ["O", "18f", 0.032, 0.2235, 0.4003], ["O", "18f", 0.0382, 0.1828, 0.888]], "relaxed_in": "r²SCAN", "starting_structure": "a calculated one from the Materials Cloud three-dimensional crystals database, as copied in the data set Massive Atomic Diversity"}, "ground_state": {"method": "r²SCAN", "program": "dft", "energy_above_hull_meV_per_atom": 0, "magnetic_order": "none"}, "notes_on_the_results": {"notes": ["No barrier is given for interstitial O, since the search in the learned potential failed to reach the saddle of a hop that may decide the barrier, and a second search, in PET-OMat, gave no sound path either. So DFT had no sound path to calculate. The search ran in the learned potential PET-MAD, in a supercell of 57 atoms that repeats every 9.3 Å, with the crystal's lattice held. The interstitial and its saddles were then relaxed again in a cell of 171 atoms (13.5 Å), whose energies are given. The potential has no notion of charge. The interstitial can rest in several forms. Form A is at (0.38, 0.15, 0.19), with 1 O at 1.47 Å. Form B, which is 0.38 eV higher, is at (0.03, 0.18, 0.31), with 3 Y at 2.19 to 2.52 Å and 1 O at 1.46 Å. Form C, which is 0.51 eV higher, is at (0.02, 0.11, 0.36), with 2 Y at 2.15 to 2.19 Å and 1 O at 1.46 Å. Form D, which is 0.48 eV lower, is at (0.00, 0.00, 0.26), with 1 Mo at 2.03 Å and 3 Y at 2.29 Å. Energies are counted from the interstitial's lowest form. The interstitial's lowest hop is one from form A to form C, in which 2 atoms move together, by 2.64 and 1.14 Å, with its saddle at 1.41 eV (1.00 in the smaller cell). Of 40 candidate hops, 1 was followed to a saddle. Halfway along, and roughly relaxed by the potential in the smaller cell, 3 hops whose saddles weren't reached lie at 0.19 eV (though its saddle is probably over 0.36), 0.52 eV and 0.54 eV. The search broke down there, so that is no result. Their bands had their highest images at 7.36 eV, 2.92 eV and 1.66 eV when given up, which is no result either. The search was then repeated with PET-OMat as the potential. As the potential relaxes them, without DFT, the hops that it followed to a saddle cross the crystal in the ab plane at 1.09 eV, which fails a check and may be far off. That figure doesn't count as a value. Halfway along, and roughly relaxed by the potential in the smaller cell, 3 hops whose saddles weren't reached lie at 0.32 eV, 0.52 eV and 0.56 eV. The search broke down there, so that is no result. Their bands had their highest images at 11.94 eV, 9.86 eV and 14.77 eV when given up, which is no result either. Every barrier, place, length and energy here, but the perfect crystal's, comes from structures that the learned potential relaxed and DFT didn't. Fixed settings of the search for hops, unless a run says otherwise: BFGS relaxes the defect's forms to 0.015 eV/Å or for 150 steps, whichever comes first. A band starts with 5 to 9 images between its ends, and has springs of 1 eV/Å² and the improved tangent. FIRE moves it to 0.3 eV/Å or for 25 steps, and then, with its top image climbing and looser limits for the others, to 0.04 eV/Å or for 80 steps. A band that passes a resting place is split there. A top image that hasn't settled is then moved on its own, by BFGS. A hop is given up if its ends relax to other places, if over 0.12 eV/Å is left on its top image, or if an atom jumps over 2.2 Å between images. In a larger cell BFGS relaxes each form and saddle to 0.01 eV/Å or for 110 steps, with a saddle kept from moving along its band. Any band still running 120 minutes into the search is stopped, and so is any relaxation at 180 minutes. Within one search, any second potential only recalculates the energies, with no atom moved, and its figures aren't given here."]}, "run_times": {"this_calculation": ["The learned potential PET-MAD, relaxations and nudged elastic bands for an interstitial's hops (58 atoms, at least 1 path, minima and saddles relaxed again with 172 atoms): 52 min on 16 vCPUs (AMD EPYC).", "The learned potential PET-OMat, relaxations and nudged elastic bands for an interstitial's hops (58 atoms, at least 12 paths, minima and saddles relaxed again with 172 atoms): 2.1 h on 16 vCPUs (AMD EPYC).", "Together these used 47 vCPU-hours."]}}